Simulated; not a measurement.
{"formula": "Cu2MgO3", "space_group": "Pmmn", "property": "core-level binding energy in X-ray photoemission", "of": {"line": "O 1s"}, "method": {"name": "HSE06 without the valence electrons' spin–orbit coupling, with a core electron taken out of one atom in a supercell of 72 atoms, and the valence electrons relaxed (ΔSCF)", "program": "dft", "known_error": "In our tests without moments, this calculation in HSE06 missed 25 measured lines of B to Ti by 0.45 eV on average, mostly on the low side."}, "notes": ["The spins were started in the crystal's antiferromagnetic order.", "Counted from the valence band's top, an energy tells as much of that top as of the atom's charge, and a spectrum that is counted from the Fermi level would lie higher.", "The sites of O are numbered as the structure lists them, and a value without a site is the mean over its atoms.", "The energies are the calculation's own, with no measured line to set their scale. In the supercell, the DFT code's search for a lower state of the electrons was off. Satellites, vibrations and surfaces are left out.", "The remaining notes are on the crystal's structure and ground state.", "r²SCAN can choose the wrong magnetic order, or give one to a crystal that really has none."], "caution": "The crystal's structure or ground state is in some doubt; see the notes after the results.", "values": {"binding_energy_from_the_valence_band_top_eV": 527.1, "binding_energy_from_the_valence_band_top_by_site_eV": {"O1": 526.98, "O2": 527.16}, "counted_from": "the valence band's top"}, "structure": {"origin_choice": 2, "cell": {"a": 4.001, "b": 9.383, "c": 3.184}, "sites": [["Cu", "4e", 0.25, 0.5868, 0.1646], ["Mg", "2a", 0.25, 0.25, 0.3815], ["O", "2b", 0.25, 0.75, 0.5233], ["O", "4e", 0.25, 0.097, 0.8897]], "relaxed_in": "r²SCAN", "starting_structure": "a measured one from the Crystallography Open Database"}, "ground_state": {"method": "r²SCAN", "program": "dft", "energy_above_hull_meV_per_atom": 35, "magnetic_order": "antiferromagnetic"}, "notes_on_the_results": {"notes": ["The same calculation in plain r²SCAN gives a mean of 528.86 eV. Part of that difference is the core's own, and alike in all of the element's crystals.", "The hole leaves the supercell charged. The DFT code adds 0.32 eV for its periodic images, with the electrons' permittivity of 4.7 to 11.3 that it gives in PBEsol+U.", "The remaining notes are on the crystal's structure and ground state.", "Without a U, the gap in r²SCAN of a compound with moments on an open d shell can be several times too narrow."]}, "run_times": {"this_property": ["HSE06 single point (24 atoms, 36 k-points, spin-polarised): 50 s on 16 vCPUs (AMD EPYC).", "PBEsol+U DFPT permittivity and Born charges with their ground state (24 atoms, 80 k-points, 640-point k-mesh for the field's response in a reduced basis, spin-polarised): 7.9 min on 32 vCPUs (AMD EPYC).", "pydefect, image-charge correction: 1 s on 4 vCPUs (AMD EPYC).", "HSE06 ΔSCF core-level binding energy from a ground state and a core-hole run, 2 runs (72 atoms, 12 k-points, spin-polarised): 72 to 79 min each on 32 vCPUs (AMD EPYC).", "r²SCAN single point (24 atoms, 36 k-points, spin-polarised): 22 s on 4 vCPUs (AMD EPYC).", "r²SCAN ΔSCF core-level binding energy from a ground state and a core-hole run, 2 runs (72 atoms, 12 k-points, spin-polarised): 5.2 to 5.4 min each on 16 vCPUs (AMD EPYC).", "Together these used 88 vCPU-hours."]}}